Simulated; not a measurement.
{"formula": "Sr3LaP3", "space_group": "P2_13", "property": "electric field gradients and quadrupole couplings", "method": {"name": "r²SCAN+rVV10", "program": "dft", "known_error": "In our tests on 74 crystals, 83 quadrupole couplings of various elements lay typically 10% from the measured ones, and within 25% four times in five, though small ones can be far off."}, "notes": ["The gradients are for atoms at rest. Vzz is the tensor's principal value of largest size. A coupling is the size of eQVzz/h, for the isotope's tabulated quadrupole moment Q (Stone, IAEA, INDC(NDS)-0833, 2021). A site's number counts its element's sites in the structure's order.", "The remaining notes are on the crystal's structure and ground state.", "The gap in r²SCAN+rVV10 is typically 20 to 30% too narrow, by our tests."], "values": {"sites": {"Sr1": {"Vzz_1e21_V_per_m2": -2.82, "asymmetry": 0.0, "isotope": "87Sr", "quadrupole_coupling_size_MHz": 20.8, "highest_NQR_line_MHz": 3.47}, "Sr2": {"Vzz_1e21_V_per_m2": -1.95, "asymmetry": 0.0, "isotope": "87Sr", "quadrupole_coupling_size_MHz": 14.4, "highest_NQR_line_MHz": 2.4}, "Sr3": {"Vzz_1e21_V_per_m2": -2.19, "asymmetry": 0.0, "isotope": "87Sr", "quadrupole_coupling_size_MHz": 16.1, "highest_NQR_line_MHz": 2.69}, "La": {"Vzz_1e21_V_per_m2": -3.42, "asymmetry": 0.0, "Vzz_axis": "along ⟨111⟩", "isotope": "139La", "quadrupole_coupling_size_MHz": 17.1, "highest_NQR_line_MHz": 3.65}, "P": {"Vzz_1e21_V_per_m2": 2.53, "asymmetry": 0.19}}}, "structure": {"cell": {"a": 9.18}, "sites": [["Sr", "4a", 0.0658, 0.0658, 0.0658], ["Sr", "4a", 0.5692, 0.5692, 0.5692], ["Sr", "4a", 0.8138, 0.8138, 0.8138], ["La", "4a", 0.3126, 0.3126, 0.3126], ["P", "12b", 0.0079, 0.2505, 0.3783]], "relaxed_in": "r²SCAN+rVV10", "starting_structure": "a guess, made by putting other elements into another crystal's structure, and relaxing or resizing it with learned potentials"}, "ground_state": {"method": "r²SCAN+rVV10", "program": "dft", "energy_above_hull_meV_per_atom": 7, "magnetic_order": "none"}, "notes_on_the_results": {"notes": ["Among the atoms of La, Vzz lies along 4 different directions.", "The remaining notes are on the crystal's structure and ground state.", "The crystal lies 7 meV per atom above another structure of this formula, one from our own calculations in space group R3c."]}, "run_times": {"this_property": ["r²SCAN+rVV10 single point with electric field gradients (28 atoms, 54 k-points): 14 s on 16 vCPUs (AMD EPYC)."]}}